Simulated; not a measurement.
{"formula": "Sr6CaZr(BO3)6", "space_group": "R-3", "property": "Seebeck coefficient against doping and temperature", "of": {"carriers": "holes"}, "method": {"name": "Boltzmann equation at a constant relaxation time, on r²SCAN's bands with spin–orbit coupling", "program": "The DFT code and BoltzTraP2 26.3.1", "known_error": "In our only tests with gaps over 1 eV in r²SCAN, on three oxides and TiCoSb, whose gaps reach 2.2 eV, it fell short of all 14 measured coefficients, typically by a third."}, "notes": ["BoltzTraP2 interpolated the bands from 45 k-points that symmetry leaves distinct, and misses further points near the edges by about 2 meV.", "Each mass is that of one parabolic band with as many holes and the same conductivity or Seebeck coefficient.", "The values without an axis are for grains of all orientations side by side.", "While one sign of carrier conducts, the coefficient depends on how the relaxation time changes with energy, and not on its length. The second set of values has scattering in proportion to the density of states, which in doped crystals missed measurements by more, nearly always falling short, and sometimes had the wrong sign.", "Doping only moves the Fermi level in the static crystal's bands, which is crude at 10²¹ per cm³. Phonon drag and polarons are left out, and whether the crystal can be so doped or so heated isn't calculated.", "The remaining notes are on the crystal's structure and ground state.", "The gap in r²SCAN is typically 20 to 30% too narrow, by our tests."], "caution": "Some of these results are doubtful; see the notes after them.", "structure": {"cell": {"a": 12.298, "c": 9.349}, "sites": [["Sr", "18f", 0.0365, 0.4664, 0.3133], ["Ca", "3a", 0, 0, 0], ["Zr", "3b", 0, 0, 0.5], ["B", "18f", 0.0598, 0.1968, 0.2371], ["O", "18f", 0.006, 0.264, 0.1906], ["O", "18f", 0.0353, 0.8673, 0.1531], ["O", "18f", 0.0449, 0.1601, 0.3819]], "relaxed_in": "r²SCAN", "starting_structure": "a calculated one from the Materials Cloud three-dimensional crystals database, as copied in the data set Massive Atomic Diversity"}, "values": {"net_doping_per_cm3": [1e+18, 1e+19, 1e+20, 1e+21], "seebeck_coefficient_microvolt_per_K": {"300 K": [766, 567, 368, 164], "600 K": [812, 614, 415, 216], "900 K": [848, 649, 451, 253]}, "seebeck_coefficient_with_scattering_by_density_of_states_microvolt_per_K": {"300 K": [774, 576, 376, 171], "600 K": [809, 611, 412, 211], "900 K": [848, 650, 451, 254]}, "seebeck_coefficient_by_axis_microvolt_per_K": {"a": {"300 K": [774, 575, 376, 173], "600 K": [824, 625, 427, 228], "900 K": [859, 660, 462, 264]}, "c": {"300 K": [760, 561, 362, 156], "600 K": [802, 603, 404, 204], "900 K": [837, 639, 440, 242]}}, "conductivity_over_relaxation_time_1e18_per_ohm_m_s": {"300 K": [0.003, 0.03, 0.3, 2.7], "600 K": [0.0018, 0.018, 0.18, 1.7], "900 K": [0.0013, 0.013, 0.13, 1.2]}, "conductivity_over_relaxation_time_by_axis_1e18_per_ohm_m_s": {"a": {"300 K": [0.002, 0.02, 0.19, 1.8], "600 K": [0.0013, 0.013, 0.13, 1.2], "900 K": [0.00095, 0.0095, 0.095, 0.9]}, "c": {"300 K": [0.0052, 0.052, 0.51, 4.6], "600 K": [0.0029, 0.029, 0.29, 2.6], "900 K": [0.002, 0.02, 0.19, 1.8]}}, "fermi_level_below_the_valence_band_top_eV": {"300 K": [-0.19, -0.13, -0.07, 0.0], "600 K": [-0.42, -0.3, -0.18, -0.06], "900 K": [-0.67, -0.49, -0.31, -0.13]}, "conductivity_mass_in_electron_masses": {"300 K": [9.3, 9.3, 9.4, 10], "600 K": [15, 15, 15, 17], "900 K": [22, 22, 22, 23]}, "seebeck_mass_in_electron_masses": {"300 K": [8.2, 8.2, 8.1, 6.9], "600 K": [5.9, 5.9, 5.8, 5.5], "900 K": [5.2, 5.2, 5.2, 5.0]}, "highest_power_factor_over_relaxation_time_1e10_W_per_m_K2_s": {"300 K": 7.6, "600 K": 7.8, "900 K": 7.7}, "doping_at_that_power_factor_per_cm3": {"300 K": 7e+20, "600 K": 1e+21, "900 K": 1e+21}, "seebeck_coefficient_at_that_power_factor_microvolt_per_K": {"300 K": 195, "600 K": 216, "900 K": 253}, "gap_of_these_bands_eV": 4.85}, "ground_state": {"method": "r²SCAN", "program": "dft", "energy_above_hull_meV_per_atom": 0, "magnetic_order": "none"}, "notes_on_the_results": {"notes": ["The holes are so heavy that they may hop rather than move in bands, which the calculation assumes.", "The bands have a gap of 4.85 eV, against a gap of 4.86 eV without spin–orbit coupling.", "Within 0.3 eV of their top, the valence bands have maxima at the zone-boundary point k = (0.5, 0.5, 0) (one valley), at the zone-boundary point k = (0, 1, 0.5) (one valley, 0.02 eV lower), at Γ (one valley, 0.09 eV lower), at Γ (one valley, 0.11 eV lower) and further off at other points. Here k is in the reciprocal axes of the conventional cell. Valleys with a barrier of under 15 meV between them count as one.", "The highest power factor is sought among the dopings of 10¹⁷ to 10²¹ per cm³ that give the coefficient the carriers' own sign, and leave the Fermi level within 0.5 eV of the gap. At 600 and 900 K it is still rising at one of those limits."]}, "run_times": {"this_property": ["r²SCAN+SOC single point with band energies, 2 runs (32 atoms, 3×3×3 k-mesh): 23 s (bands at 19 k-points) and 53 s (bands at 62 k-points) on 16 vCPUs (AMD EPYC).", "BoltzTraP2, band interpolation and Boltzmann transport (32 atoms, 21 bands, 45 irreducible k-points): 6 s on 4 vCPUs (AMD EPYC).", "BoltzTraP2, band interpolation and search for valleys (32 atoms, 21 bands, 45 irreducible k-points): 3 s on 4 vCPUs (AMD EPYC).", "Together these used 21 vCPU-minutes."]}}